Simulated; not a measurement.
{"formula": "Na3NdSc2Te6", "space_group": "C2/m", "property": "point defect", "of": {"defect": "interstitial H"}, "method": {"name": "HSE06 supercell at one k-point, with the atoms held where r²SCAN+rVV10 left them after a search in PBEsol, and corrected for its size", "program": "VASP 6.6.1, with our DFT code for the band gap and the permittivities, and pydefect 0.10.1 for the correction", "known_error": "Hydrogen's levels were 0.09 eV from measured ones on average in eight semiconductors."}, "notes": ["Charges from +1 to −1 were calculated, in a supercell of 48 atoms whose images lie 11.7 Å apart. There, at one mean-value k-point, away from Γ, VASP relaxed twelve defect structures with PBEsol, and then, with r²SCAN+rVV10, the best at each charge that the defect held. A relaxation stops, often at its first step in the second functional, once it is predicted to gain under 4 meV more in the first or 8 meV in the second, and that gain is counted. One that runs out of steps may have up to 50 meV left. The size correction (after Kumagai and Oba) uses a static permittivity of 10.4 to 19.8 by axis.", "Only its likeliest places were calculated, so a lower one may have been missed. Only the nearest neighbours are listed, so longer bonds may be left out.", "The remaining notes are on the crystal's structure and ground state.", "Nd is calculated as trivalent, with its 4f electrons held in the core, so their moment and levels are left out. Its PAW file is pslibrary's, regenerated with an added f projector that was set by agreement with VASP.", "Without spin–orbit coupling, a narrow gap in r²SCAN+rVV10 of a compound of Sb, Te, Hg or Tl can be too wide as well as too narrow.", "With spin–orbit coupling a gap in r²SCAN+rVV10 is usually too narrow, so it needn't be nearer the real one than the gap without.", "The ground state's values with spin–orbit coupling are our DFT code's without it, plus the changes that VASP finds in r²SCAN, since our DFT code can't add it with our PAW files that hold 4f electrons in the core."], "caution": "Some of these results are doubtful; see the notes after them.", "values": {"host_band_gap_eV": 1.52, "stable_charges": null, "transition_levels": [{"charges": "+1/-1", "above_valence_band_eV": null, "below_conduction_band_eV": null}]}, "structure": {"cell": {"a": 7.481, "b": 12.965, "c": 7.824, "beta": 108.7}, "sites": [["Na", "2a", 0, 0, 0], ["Na", "4g", 0, 0.3402, 0], ["Nd", "2d", 0, 0.5, 0.5], ["Sc", "4h", 0, 0.1679, 0.5], ["Te", "4i", 0.2237, 0, 0.7283], ["Te", "8j", 0.2468, 0.1761, 0.2702]], "relaxed_in": "r²SCAN+rVV10", "starting_structure": "a calculated one from the Alexandria database"}, "ground_state": {"method": "r²SCAN+rVV10", "program": "our DFT code", "energy_above_hull_meV_per_atom": 12, "magnetic_order_without_4f_moments": "none"}, "notes_on_the_results": {"notes": ["VASP then ran HSE06 on two of the defect's structures and on the perfect cell, with the atoms held. Those are the states that were stable in r²SCAN or might become so, and the hybrid hasn't tested any other charge. The valence-band top is the perfect cell's highest level, moved by r²SCAN's step from its k-point to the true top, and the gap of 1.5 eV is HSE06's by our DFT code. These values leave out spin–orbit coupling, which narrows the ground state's gap by 0.28 eV. The 4f electrons of Nd are held in the core, so any band edge, level or trapping that they would bring is left out.", "As the Fermi level rises through the gap, the defect's charge seems to go from +1 to −1. (+1/−1) isn't settled: at a charge of 0, the search for a trapped hole found only one that has at most a quarter of its orbital on any one atom, and whose depth this method can't give. Whatever that state's energy, the charges +1 and −1 cross 0.69 eV above the valence-band top and 0.83 eV below the conduction-band bottom, so the acceptor level is at least that deep. The charge of +1 may not be stable at all, since the state at a charge of 0 may lie lower.", "Counting from the valence-band top, the study from r²SCAN+rVV10's energies, in the same gap, has (+1/−1) unsettled at 0.62 eV.", "At a charge of +1, it has 1 Te at 1.82 Å. At a charge of −1, it has 2 Sc at 2.15 Å and 1 Nd at 2.35 Å.", "The remaining notes are on the crystal's structure and ground state.", "The ground state's band edges weren't searched for again with spin–orbit coupling, so its gap with that may be too wide."]}, "run_times": {"this_property": ["Our DFT code, r²SCAN single point, 2 runs (12 atoms): 13 s (3×3×3 k-mesh) and 31 s (108 k-points) on 4 vCPUs (Intel Xeon).", "Our DFT code, r²SCAN single point with band energies (12 atoms, 3×3×3 k-mesh, bands at 69 k-points): 12 s on 16 vCPUs (Intel Xeon).", "Our DFT code, r²SCAN single point with band energies, 3 runs (12 atoms): from 18 s (3×3×3 k-mesh, bands at 15 k-points) to 25 s (3×3×3 k-mesh, bands at 32 k-points) on 4 vCPUs (Intel Xeon), summing to 62 s.", "Our DFT code, HSE06 single point with band energies (12 atoms, 45 k-points, bands at 4 k-points): 3.9 min on 16 vCPUs (Intel Xeon).", "Our DFT code, r²SCAN DFPT Γ-point phonons, permittivity and Born charges with their ground state (12 atoms, 45 k-points, 96-point k-mesh for the field's response in a reduced basis): 13 min on 16 vCPUs (AMD EPYC).", "Our DFT code, r²SCAN DFPT permittivity and Born charges with their ground state (12 atoms, 180 k-points, 640-point k-mesh for the field's response in a reduced basis): 23 min on 16 vCPUs (Intel Xeon).", "pydefect, finite-size charge corrections, 18 runs: 2 to 6 s each on 4 vCPUs, summing to 51 s.", "Its runs, timed or not, include those on the perfect crystal, and the semilocal search for the defect's structures."]}}